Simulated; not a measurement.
{"formula": "MnS", "space_group": "F-43m", "property": "the optical frequencies, with the atoms that move in each", "method": {"name": "lattice dynamics at Γ, starting from the crystal as relaxed in B3LYP", "program": "our DFT code", "run_in": "B3LYP", "as_run": ["Our DFT code calculated the vibrations at Γ by perturbation theory in B3LYP, for the relaxed crystal, in its magnetic order and averaged over that order's domains. The force constants come from a coarser k-mesh than usual, on which soft polar vibrations come out too soft."], "in_general": "The harmonic frequencies at the zone centre of the primitive cell are calculated in the ground state's own method and magnetic order, for a metal or an insulator. They leave out the longitudinal shift, anharmonicity and the rest of the zone, so they can't show that a crystal is stable. Against 15 or more crystals' measurements, r²SCAN's and HSE06's highest frequency was typically 2 or 3% off, more if soft. Our DFT code gives the force constants, or VASP the forces on displaced atoms, from which our own scripts take them. The scripts impose the crystal's symmetry and the acoustic sum rule, and find the modes."}, "notes": ["Our DFT code calculated the vibrations at Γ by perturbation theory in B3LYP, for the relaxed crystal, in its magnetic order and averaged over that order's domains. The force constants come from a coarser k-mesh than usual, on which soft polar vibrations come out too soft."], "structure": {"cell": {"a": 5.669}, "sites": [["Mn", "4a", 0, 0, 0], ["S", "4c", 0.25, 0.25, 0.25]], "relaxed_in": "B3LYP", "starting_structure": "a measured one from the Crystallography Open Database"}, "values": {"lowest_optical_vibration_at_Γ_in_cm⁻¹": 265, "highest_vibration_at_Γ_without_the_longitudinal_shift_in_cm⁻¹": 265}, "notes_on_the_results": {"notes": ["Optical vibrations at Γ in cm⁻¹: 265 (×3). Its kinetic energy is 63% S and 37% Mn. In a polar crystal these are the transverse frequencies.", "Each element's frequency in cm⁻¹, if one of its atoms moved in every primitive cell, all in step, with the other atoms held, as a root mean square over sites and directions: Mn 161 and S 210. The root mean square of all the frequencies at Γ, with the three acoustic ones as zero, is 187 cm⁻¹."]}, "run_times": {"this_calculation": ["Our DFT code, B3LYP DFPT Γ-point phonons with their ground state (8 atoms, 16 k-points, spin-polarised): 12 min on 16 vCPUs (Intel Xeon)."]}}